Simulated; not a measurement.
{"material": "Ba₀.₅Sr₀.₅HfO₃/YLuO₃ on Ba₀.₅Sr₀.₅HfO₃(001)", "family": "junctions of perovskite oxides", "design": {"substrate": "Ba0.5Sr0.5HfO3", "face": "001", "first": "Ba0.5Sr0.5HfO3", "second": "YLuO3"}, "junction": "Ba₀.₅Sr₀.₅HfO₃/YLuO₃ on Ba₀.₅Sr₀.₅HfO₃(001)", "structure": "perovskite", "substrate": "Ba₀.₅Sr₀.₅HfO₃", "face": "(001)", "method": {"program": "dft", "version": "0.2.0 for most permittivities and relaxations of superlattices", "settings": "PAW at 520 eV. Each layer is relaxed in r²SCAN as a strained bulk crystal. Its band edges are those of a dielectric-dependent hybrid, which is PBE0 with its share of exact exchange set once to the inverse of the layer's electronic permittivity in r²SCAN. r²SCAN adds the shifts from a finer k-mesh and from spin–orbit coupling. The potentials at the atoms of an r²SCAN superlattice line up the two layers, whose middles are held while the interfaces relax, and the barriers are the mean of its two interfaces'."}, "check_against_measurements": {"summary": "The barrier for holes was compared with five measured junctions (Schafranek et al., 2011; Treske et al., 2015; Baniecki et al., 2017; Kim et al., 2019; Hoffmann et al., 2026), which are too few for a verdict. Two of the five are photoemission values that their authors think 0.3 and 0.4 eV too small, and two more junctions were left out since laboratories disagree. Its mean error was 0.58 eV in a value, more than the measured values' mean size of 0.34 eV, and 0.43 eV in a change between two junctions, which beats predicting no change (0.73 eV) only through one of the five. Two barriers calculated as 1.1 eV were measured as 0.16 and 0.30 eV, and one calculated as −0.54 eV as 0.15 eV. HSE06, which hadn't been chosen beforehand, did better on the same five, with 0.37 eV in a value and 0.16 eV in a change. The barrier for electrons did worse than predicting no change, with a mean error of 1.2 eV on six junctions, whose values were derived from valence offsets and gaps, or from tunnelling fits that their authors call underestimates (Kim et al., 2017 and 2019; Cho et al., 2021). Alloys and the gaps are unchecked.", "properties": {"barrier for holes": {"bar": "missed, with too few cases, an error in a change of 0.43 eV, against a bar of 0.35 and 0.73 for predicting no change, and an error in a value of 0.58 eV, against a bar of 0.17", "least_change_taken_as_resolved": "0.75 eV"}}, "failed": {"barrier for electrons": "an error in a change of 0.83 eV, against a bar of 0.13 and 0.27 for predicting no change"}}, "warnings": "An alloy is one small ordered cell, the interfaces are undoped, and the atoms don't vibrate. Whether a layer could be grown, or would relax its strain, separate or take another structure, is untested. Each bulk layer keeps a centre of inversion, so a ferroelectric is calculated unpolarised. The superlattice's free planes can polarise. In five junctions with a titanate, barring their moves in the plane changed the r²SCAN line-up by up to 0.05 eV. Relaxed in the DFT code's r²SCAN, eleven alloys' lattice constants lay from 0.1% below to 0.8% above the interpolated ones, so an alloy's strains can be out by that much. Two B cations in equal amounts are in rock-salt order, whose gap may be far from a random alloy's. The layers share an AO plane at one interface and a BO₂ plane at the other, and the barriers are the mean of the two. Those planes leave no charge even where the cations' valences differ, so any electron gas is left out.", "definitions": "The barrier for electrons is the second layer's conduction edge less the first's, and that for holes is the first's valence edge less the second's. Of the four methods, the last is the result, and the only one that the check against measurements speaks of. The substrate only sets the lattice in the plane. Strain is positive under tension, against a lattice that in an alloy is interpolated linearly between calculated ones.", "barriers_from_the_first_layer_into_the_second_eV": {"r²SCAN": {"electrons": 0.993, "holes": -0.772}, "HSE06": {"electrons": 0.864, "holes": -0.585}, "dielectric-dependent hybrid": {"electrons": 0.853, "holes": -0.563}, "that hybrid with spin–orbit coupling": {"electrons": 0.913, "holes": -0.695}}, "calculated_alignment": "staggered (type II)", "layers": [{"material": "Ba₀.₅Sr₀.₅HfO₃", "is_an_ordered_model_of_an_alloy": true, "strains_along_the_cell_vectors_in_the_plane_percent": [0.0, 0.0], "principal_strains_in_the_plane_percent": [0.0, 0.0], "strain_along_the_growth_percent": 0.06, "mean_bonds_A": {"Hf–O": 2.083}, "mean_B_O_B_angles_degrees": {"in the plane": 167.6, "across the plane": 164.3}, "electronic_permittivity_r2scan": 4.21, "share_of_exact_exchange": 0.237, "orbitals_of_the_edges_r2scan": {"valence": {"O 2p": 0.997}, "conduction": {"O 2p": 0.016, "Hf 5d": 0.984}}, "gap_eV": {"r²SCAN": 4.418, "HSE06": 5.423, "dielectric-dependent hybrid": 6.058, "that hybrid with spin–orbit coupling": 6.0}, "structure_before_relaxing_A": {"symbols": ["O", "O", "O", "O", "O", "O", "O", "O", "O", "O", "O", "O", "Hf", "Hf", "Hf", "Hf", "Ba", "Sr", "Ba", "Sr"], "cell": [[5.844, 0.0, 0.0], [0.0, 5.844, 0.0], [0.0, 0.0, 8.264]], "positions": [[1.3149, 1.6071, -0.206617], [4.2369, 1.3149, 0.206617], [1.6071, 4.5291, -0.206617], [4.5291, 4.2369, 0.206617], [0.292177, 0.0, 2.066], [2.629823, 2.922, 2.066], [1.3149, 1.6071, 4.338617], [4.2369, 1.3149, 3.925383], [1.6071, 4.5291, 4.338617], [4.5291, 4.2369, 3.925383], [-0.292177, 0.0, 6.198], [3.214177, 2.922, 6.198], [0.0, 0.0, 0.0], [2.922, 2.922, 0.0], [0.0, 0.0, 4.132], [2.922, 2.922, 4.132], [2.922, 0.0, 2.066], [0.0, 2.922, 2.066], [2.922, 0.0, 6.198], [0.0, 2.922, 6.198]]}, "structure_after_relaxing_A": {"symbols": ["O", "O", "O", "O", "O", "O", "O", "O", "O", "O", "O", "O", "Hf", "Hf", "Hf", "Hf", "Ba", "Sr", "Ba", "Sr"], "cell": [[5.844, 0.0, 0.0], [0.0, 5.844, 0.0], [0.0, 0.0, 8.269036]], "positions": [[1.339058, 1.582951, 7.994732], [4.294497, 1.372496, 0.001668], [1.549503, 4.471504, 8.267368], [4.504942, 4.261049, 0.274304], [0.161336, 0.234651, 2.067259], [2.685296, 2.762743, 2.067259], [1.339058, 1.582951, 4.408822], [4.294497, 1.372496, 4.13285], [1.549503, 4.471504, 4.136186], [4.504942, 4.261049, 3.860214], [5.682664, -0.234651, 6.201777], [3.158704, 3.081257, 6.201777], [-0.0, -0.0, 0.0], [2.922, 2.922, 0.0], [-0.0, -0.0, 4.134518], [2.922, 2.922, 4.134518], [2.949366, -0.027577, 2.067259], [0.038569, 2.882416, 2.067259], [2.894634, 0.027577, 6.201777], [-0.038569, 2.961584, 6.201777]]}}, {"material": "YLuO₃", "is_an_ordered_model_of_an_alloy": false, "strains_along_the_cell_vectors_in_the_plane_percent": [1.56, 1.56], "principal_strains_in_the_plane_percent": [1.56, 1.56], "strain_along_the_growth_percent": -1.17, "mean_bonds_A": {"Lu–O": 2.219}, "warning": "The spin–orbit shift of a valence edge with Lu 4f in it is r²SCAN's, and is too large. In LaLuO₃ the DFT code gives 0.21 eV in r²SCAN, and 0.04 eV in the hybrid itself.", "mean_B_O_B_angles_degrees": {"in the plane": 137.4, "across the plane": 129.7}, "electronic_permittivity_r2scan": 4.14, "share_of_exact_exchange": 0.242, "orbitals_of_the_edges_r2scan": {"valence": {"O 2p": 0.798, "Lu 4f": 0.196}, "conduction": {"O 2s": 0.228, "O 2p": 0.008, "Lu 5s": 0.011, "Lu 6s": 0.2, "Lu 5d": 0.052, "Y 4s": 0.012, "Y 5s": 0.344, "Y 4d": 0.146}}, "gap_eV": {"r²SCAN": 4.639, "HSE06": 5.702, "dielectric-dependent hybrid": 6.347, "that hybrid with spin–orbit coupling": 6.218}, "structure_before_relaxing_A": {"symbols": ["O", "O", "O", "O", "O", "O", "O", "O", "O", "O", "O", "O", "Lu", "Lu", "Lu", "Lu", "Y", "Y", "Y", "Y"], "cell": [[5.844, 0.0, 0.0], [0.0, 5.844, 0.0], [0.0, 0.0, 8.061579]], "positions": [[1.3149, 1.6071, -0.201549], [4.2369, 1.3149, 0.201549], [1.6071, 4.5291, -0.201549], [4.5291, 4.2369, 0.201549], [0.292186, 0.0, 2.015395], [2.629814, 2.922, 2.015395], [1.3149, 1.6071, 4.232338], [4.2369, 1.3149, 3.82924], [1.6071, 4.5291, 4.232338], [4.5291, 4.2369, 3.82924], [-0.292186, 0.0, 6.046184], [3.214186, 2.922, 6.046184], [0.0, 0.0, 0.0], [2.922, 2.922, 0.0], [0.0, 0.0, 4.030789], [2.922, 2.922, 4.030789], [2.922, 0.0, 2.015395], [0.0, 2.922, 2.015395], [2.922, 0.0, 6.046184], [0.0, 2.922, 6.046184]]}, "structure_after_relaxing_A": {"symbols": ["O", "O", "O", "O", "O", "O", "O", "O", "O", "O", "O", "O", "Lu", "Lu", "Lu", "Lu", "Y", "Y", "Y", "Y"], "cell": [[5.844, 0.0, 0.0], [0.0, 5.844, 0.0], [0.0, 0.0, 8.041965]], "positions": [[1.047424, 1.878901, 7.490235], [3.969424, 1.043099, 0.551731], [1.874576, 4.800901, 7.490235], [4.796576, 3.965099, 0.551731], [0.825965, 0.455919, 2.010491], [2.096035, 3.377919, 2.010491], [1.047424, 1.878901, 4.572713], [3.969424, 1.043099, 3.469252], [1.874576, 4.800901, 4.572713], [4.796576, 3.965099, 3.469252], [5.018035, -0.455919, 6.031474], [3.747965, 2.466081, 6.031474], [-0.0, 0.0, -0.0], [2.922, 2.922, -0.0], [0.0, 0.0, 4.020983], [2.922, 2.922, 4.020983], [2.941705, -0.277083, 2.010491], [-0.019705, 2.644917, 2.010491], [2.902295, 0.277083, 6.031474], [0.019705, 3.199083, 6.031474]]}}], "superlattice": {"thicknesses_A": {"Ba₀.₅Sr₀.₅HfO₃": 22.7, "YLuO₃": 26.1}, "atoms_held": [1, 3, 6, 8, 11, 14, 17, 20, 23, 26, 29, 31, 34, 36, 39, 42, 45, 48, 51, 53, 56, 59, 63, 66, 70, 73, 76, 79, 82, 85, 89, 92, 95, 98, 102, 105, 108, 111, 115, 118], "structure_before_relaxing_A": {"symbols": ["O", "O", "O", "O", "O", "O", "O", "O", "O", "O", "O", "O", "O", "O", "O", "O", "O", "O", "O", "O", "O", "O", "O", "O", "O", "O", "O", "O", "O", "O", "O", "O", "O", "Hf", "Hf", "Hf", "Hf", "Hf", "Hf", "Hf", "Hf", "Hf", "Hf", "Hf", "Ba", "Ba", "Ba", "Sr", "Sr", "Sr", "Ba", "Ba", "Sr", "Sr", "Sr", "O", "O", "O", "O", "O", "O", "O", "O", "O", "O", "O", "O", "O", "O", "O", "O", "O", "O", "O", "O", "O", "O", "O", "O", "O", "O", "O", "O", "O", "O", "O", "O", "O", "O", "O", "O", "O", "O", "O", "Lu", "Lu", "Lu", "Lu", "Lu", "Lu", "Lu", "Lu", "Lu", "Lu", "Lu", "Lu", "Lu", "Y", "Y", "Y", "Y", "Y", "Y", "Y", "Y", "Y", "Y", "Y", "Y", "Y"], "cell": [[5.844, 0.0, 0.0], [0.0, 5.844, 0.0], [0.0, 0.0, 48.876235]], "positions": [[1.339058, 1.582951, 48.601931], [1.339058, 1.582951, 7.994732], [1.339058, 1.582951, 16.263768], [4.294497, 1.372496, 8.270704], [4.294497, 1.372496, 16.53974], [1.549503, 4.471504, 48.874567], [1.549503, 4.471504, 8.267368], [1.549503, 4.471504, 16.536404], [4.504942, 4.261049, 8.54334], [4.504942, 4.261049, 16.812376], [0.161336, 0.234651, 2.067259], [0.161336, 0.234651, 10.336295], [0.161336, 0.234651, 18.605331], [2.685296, 2.762743, 2.067259], [2.685296, 2.762743, 10.336295], [2.685296, 2.762743, 18.605331], [1.339058, 1.582951, 4.408822], [1.339058, 1.582951, 12.677858], [1.339058, 1.582951, 20.946894], [4.294497, 1.372496, 4.13285], [4.294497, 1.372496, 12.401886], [4.294497, 1.372496, 20.670922], [1.549503, 4.471504, 4.136186], [1.549503, 4.471504, 12.405222], [1.549503, 4.471504, 20.674258], [4.504942, 4.261049, 3.860214], [4.504942, 4.261049, 12.12925], [4.504942, 4.261049, 20.398286], [5.682664, 5.609349, 6.201777], [5.682664, 5.609349, 14.470813], [3.158704, 3.081257, 6.201777], [3.158704, 3.081257, 14.470813], [3.158704, 3.081257, 22.739849], [0.0, 0.0, -0.0], [0.0, 0.0, 8.269036], [0.0, 0.0, 16.538072], [2.922, 2.922, 8.269036], [2.922, 2.922, 16.538072], [0.0, 0.0, 4.134518], [0.0, 0.0, 12.403554], [0.0, 0.0, 20.67259], [2.922, 2.922, 4.134518], [2.922, 2.922, 12.403554], [2.922, 2.922, 20.67259], [2.949366, 5.816423, 2.067259], [2.949366, 5.816423, 10.336295], [2.949366, 5.816423, 18.605331], [0.038569, 2.882416, 2.067259], [0.038569, 2.882416, 10.336295], [0.038569, 2.882416, 18.605331], [2.894634, 0.027577, 6.201777], [2.894634, 0.027577, 14.470813], [5.805431, 2.961584, 6.201777], [5.805431, 2.961584, 14.470813], [5.805431, 2.961584, 22.739849], [1.047424, 1.878901, 24.19861], [1.047424, 1.878901, 32.240575], [1.047424, 1.878901, 40.28254], [3.969424, 1.043099, 25.302071], [3.969424, 1.043099, 33.344036], [3.969424, 1.043099, 41.386001], [3.969424, 1.043099, 0.551731], [1.874576, 4.800901, 24.19861], [1.874576, 4.800901, 32.240575], [1.874576, 4.800901, 40.28254], [4.796576, 3.965099, 25.302071], [4.796576, 3.965099, 33.344036], [4.796576, 3.965099, 41.386001], [4.796576, 3.965099, 0.551731], [0.825965, 0.455919, 26.760831], [0.825965, 0.455919, 34.802796], [0.825965, 0.455919, 42.844761], [2.096035, 3.377919, 26.760831], [2.096035, 3.377919, 34.802796], [2.096035, 3.377919, 42.844761], [1.047424, 1.878901, 29.323053], [1.047424, 1.878901, 37.365018], [1.047424, 1.878901, 45.406983], [3.969424, 1.043099, 28.219592], [3.969424, 1.043099, 36.261557], [3.969424, 1.043099, 44.303522], [1.874576, 4.800901, 29.323053], [1.874576, 4.800901, 37.365018], [1.874576, 4.800901, 45.406983], [4.796576, 3.965099, 28.219592], [4.796576, 3.965099, 36.261557], [4.796576, 3.965099, 44.303522], [5.018035, 5.388081, 22.739849], [5.018035, 5.388081, 30.781814], [5.018035, 5.388081, 38.823779], [5.018035, 5.388081, 46.865744], [3.747965, 2.466081, 30.781814], [3.747965, 2.466081, 38.823779], [3.747965, 2.466081, 46.865744], [0.0, 0.0, 24.75034], [0.0, 0.0, 32.792305], [0.0, 0.0, 40.83427], [2.922, 2.922, 24.75034], [2.922, 2.922, 32.792305], [2.922, 2.922, 40.83427], [2.922, 2.922, -0.0], [0.0, 0.0, 28.771323], [0.0, 0.0, 36.813288], [0.0, 0.0, 44.855253], [2.922, 2.922, 28.771323], [2.922, 2.922, 36.813288], [2.922, 2.922, 44.855253], [2.941705, 5.566917, 26.760831], [2.941705, 5.566917, 34.802796], [2.941705, 5.566917, 42.844761], [5.824295, 2.644917, 26.760831], [5.824295, 2.644917, 34.802796], [5.824295, 2.644917, 42.844761], [2.902295, 0.277083, 22.739849], [2.902295, 0.277083, 30.781814], [2.902295, 0.277083, 38.823779], [2.902295, 0.277083, 46.865744], [0.019705, 3.199083, 30.781814], [0.019705, 3.199083, 38.823779], [0.019705, 3.199083, 46.865744]]}, "structure_after_relaxing_A": {"symbols": ["O", "O", "O", "O", "O", "O", "O", "O", "O", "O", "O", "O", "O", "O", "O", "O", "O", "O", "O", "O", "O", "O", "O", "O", "O", "O", "O", "O", "O", "O", "O", "O", "O", "Hf", "Hf", "Hf", "Hf", "Hf", "Hf", "Hf", "Hf", "Hf", "Hf", "Hf", "Ba", "Ba", "Ba", "Sr", "Sr", "Sr", "Ba", "Ba", "Sr", "Sr", "Sr", "O", "O", "O", "O", "O", "O", "O", "O", "O", "O", "O", "O", "O", "O", "O", "O", "O", "O", "O", "O", "O", "O", "O", "O", "O", "O", "O", "O", "O", "O", "O", "O", "O", "O", "O", "O", "O", "O", "O", "Lu", "Lu", "Lu", "Lu", "Lu", "Lu", "Lu", "Lu", "Lu", "Lu", "Lu", "Lu", "Lu", "Y", "Y", "Y", "Y", "Y", "Y", "Y", "Y", "Y", "Y", "Y", "Y", "Y"], "cell": [[5.844, 0.0, 0.0], [0.0, 5.844, 0.0], [0.0, 0.0, 48.876235]], "positions": [[1.148643, 1.634233, 48.361937], [1.339058, 1.582951, 7.994732], [1.358689, 1.550186, 16.277501], [4.294497, 1.372496, 8.270704], [4.326986, 1.406046, 16.632404], [1.70564, 4.669824, 48.278981], [1.549503, 4.471504, 8.267368], [1.516172, 4.435862, 16.42991], [4.504942, 4.261049, 8.54334], [4.467928, 4.280631, 16.797608], [0.221636, 0.118864, 2.031184], [0.161336, 0.234651, 10.336295], [0.284897, 0.099756, 18.608695], [2.577319, 2.859305, 2.094252], [2.685296, 2.762743, 10.336295], [2.564587, 2.901315, 18.624536], [1.383912, 1.482433, 4.392954], [1.339058, 1.582951, 12.677858], [1.439228, 1.547444, 21.015811], [4.340746, 1.402168, 4.048894], [4.294497, 1.372496, 12.401886], [4.345702, 1.377757, 20.33436], [1.445839, 4.361197, 4.252119], [1.549503, 4.471504, 12.405222], [1.749003, 4.629465, 21.099916], [4.427789, 4.291255, 3.888332], [4.504942, 4.261049, 12.12925], [4.651675, 4.188484, 20.312126], [5.64612, 5.638545, 6.2025], [5.682664, 5.609349, 14.470813], [3.171839, 3.040999, 6.206404], [3.158704, 3.081257, 14.470813], [3.512162, 2.606939, 22.623291], [-0.070154, -0.025973, -0.06068], [0.0, 0.0, 8.269036], [0.003261, -0.027681, 16.548541], [2.922, 2.922, 8.269036], [2.897845, 2.926754, 16.546502], [-0.013573, -0.042931, 4.134533], [0.0, 0.0, 12.403554], [-0.018686, 0.032297, 20.700664], [2.89972, 2.895915, 4.132953], [2.922, 2.922, 12.403554], [3.014606, 2.977709, 20.688811], [2.90412, 5.772863, 2.117934], [2.949366, 5.816423, 10.336295], [2.93999, 5.814753, 18.601698], [0.025309, 2.806824, 2.196993], [0.038569, 2.882416, 10.336295], [-0.016927, 2.813309, 18.521969], [2.895934, 0.008428, 6.209589], [2.894634, 0.027577, 14.470813], [5.809807, 2.947113, 6.211118], [5.805431, 2.961584, 14.470813], [5.91868, 3.120284, 22.674563], [1.358755, 1.642932, 24.070283], [1.047424, 1.878901, 32.240575], [0.950814, 1.924826, 40.350156], [4.171098, 1.146737, 25.36722], [3.969424, 1.043099, 33.344036], [3.852688, 0.98868, 41.238069], [4.019617, 0.962998, 0.123286], [2.015279, 4.826744, 24.206038], [1.874576, 4.800901, 32.240575], [1.777306, 4.758072, 40.2123], [4.88811, 3.951961, 25.205365], [4.796576, 3.965099, 33.344036], [4.681877, 4.034972, 41.53116], [4.902793, 3.937584, 0.247008], [0.87507, 0.4654, 26.758634], [0.825965, 0.455919, 34.802796], [0.867829, 0.474198, 42.819128], [2.054527, 3.396586, 26.722243], [2.096035, 3.377919, 34.802796], [2.10271, 3.385157, 42.852677], [0.931405, 1.959793, 29.245511], [1.047424, 1.878901, 37.365018], [1.223277, 1.832057, 45.538036], [3.940933, 1.081735, 28.226536], [3.969424, 1.043099, 36.261557], [4.178059, 1.156073, 44.114496], [1.814939, 4.806133, 29.370904], [1.874576, 4.800901, 37.365018], [2.092342, 4.916317, 45.275617], [4.654488, 4.078113, 28.085326], [4.796576, 3.965099, 36.261557], [5.00491, 3.902881, 44.485677], [5.119692, 5.718173, 22.63277], [5.014552, 5.388229, 30.773455], [5.018035, 5.388081, 38.823779], [5.123028, 5.460414, 46.85423], [3.717697, 2.484613, 30.764452], [3.747965, 2.466081, 38.823779], [3.761517, 2.499404, 46.817653], [0.096624, -0.022644, 24.73225], [0.0, 0.0, 32.792305], [-0.033735, 0.003529, 40.83461], [2.957173, 2.936156, 24.741855], [2.922, 2.922, 32.792305], [2.880948, 2.92956, 40.834835], [2.987405, 2.937398, -0.039462], [-0.008014, 0.010872, 28.739916], [0.0, 0.0, 36.813288], [0.100517, 0.012142, 44.837324], [2.859001, 2.947917, 28.737066], [2.922, 2.922, 36.813288], [2.996937, 2.947924, 44.831099], [3.007095, 5.587408, 26.707403], [2.941705, 5.566917, 34.802796], [2.965292, 5.588357, 42.838471], [5.757399, 2.631711, 26.773775], [5.824295, 2.644917, 34.802796], [5.825875, 2.647004, 42.854827], [2.820427, 0.370704, 22.708322], [2.919473, 0.269603, 30.780253], [2.902295, 0.277083, 38.823779], [2.860733, 0.348936, 46.925059], [0.009792, 3.209513, 30.805956], [0.019705, 3.199083, 38.823779], [0.015817, 3.18261, 46.89916]]}}, "run_times": ["r²SCAN relaxation of a strained layer in the DFT code, 4 runs (20 atoms): 54 to 240 s each on 16 vCPUs (AMD EPYC).", "r²SCAN bands and permittivity of a strained layer in the DFT code, 2 runs (20 atoms): 90 to 123 s each on 16 vCPUs (AMD EPYC).", "r²SCAN, HSE06, dielectric-dependent hybrid and spin–orbit levels of a strained layer in the DFT code, 2 runs (20 atoms): 200 to 259 s each on 16 vCPUs (AMD EPYC).", "r²SCAN relaxation of the superlattice (120 atoms): 464 s on 16 vCPUs (AMD EPYC)."]}